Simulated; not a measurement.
{"formula": "Ca2RhPd", "space_group": "P4/mmm", "property": "orbital make-up of the electronic states", "method": {"name": "r²SCAN, with Löwdin's projections of the states", "program": "our DFT code", "known_error": "In our tests on 61 crystals, our DFT code and VASP agreed within 0.05 eV on a centre and 1 point on a share nine times in ten, but another choice of orbitals often changes a share by 10 to 60% of itself, and typically moves a centre by 0.1 eV, or by 0.3 for an early metal's d and 0.7 for a metal's p."}, "notes": ["Our DFT code projects the states on free atoms' orbitals, made orthogonal by Löwdin's method, and our own script averages over energy, so counts and shares are approximate.", "A shell's centre is the mean energy of the middle 80% of its filled states, over all its element's atoms, and its marks are the means around their 10% and 90% points. Its count includes its share of the bonds, so a formally empty shell has one too.", "Energies are from the Fermi level, and states are counted down to −12 eV. A shell may have gaps between its marks, so its centre is a mean and needn't be a level. Weight in a distant band can pull a mark far out, and the centre too.", "Densities of states are of both spins, and are converged to about 5%, except beside narrow peaks and in dips. Those at the Fermi level are averaged over about 0.1 eV, so beside a steep edge they take in its tail.", "The rest of the states lies in shells that aren't named, such as most elements' outer s, or in no orbital, as between the atoms. Most metals' empty p shells aren't projected on, so their neighbours' counts and shares take in part of that weight.", "The empty d shell of Ca is projected on for the shares, and not for the counts.", "The d shell of Ca is wide enough to take in part of the neighbours' states, so its weight at the Fermi level can be too high."], "values": {"filled_shells": {"Rh 4d": {"electrons_per_atom": 9.0, "centre_eV": -1.49, "lower_mark_eV": -2.5, "upper_mark_eV": -0.9}, "Pd 4d": {"electrons_per_atom": 9.7, "centre_eV": -2.83, "lower_mark_eV": -3.3, "upper_mark_eV": -2.0}}, "states_at_the_fermi_level_per_eV_per_atom": 0.33, "mean_states_per_eV_per_atom_in_ranges_from_the_fermi_level": {"−1.5 to 0 eV": 1.16, "−0.3 to 0 eV": 0.33, "0 to 0.3 eV": 0.37, "0 to 1.5 eV": 0.41}, "shares_at_the_fermi_level_percent": {"Ca 3d": 29, "Rh 4d": 25, "Pd 4d": 7, "the rest": 39}, "states_at_the_fermi_level_per_eV_per_atom_of_its_element": {"Ca 3d": 0.19, "Rh 4d": 0.34, "Pd 4d": 0.091}}, "structure": {"cell": {"a": 4.845, "c": 3.474}, "sites": [["Ca", "2e", 0, 0.5, 0.5], ["Rh", "1a", 0, 0, 0], ["Pd", "1c", 0.5, 0.5, 0]], "relaxed_in": "r²SCAN", "starting_structure": "a calculated one from the Alexandria database"}, "ground_state": {"method": "r²SCAN", "program": "our DFT code", "energy_above_hull_meV_per_atom": 83, "magnetic_order": "none"}, "notes_on_the_results": {"notes": ["Within 1.5 eV of the Fermi level the density of states, per eV and atom and averaged over about 0.1 eV, is highest (2.85) at the lower end of that range. Within 1.5 eV of the Fermi level it is lowest (0.33) at the Fermi level."]}, "run_times": {"this_property": ["Our DFT code, r²SCAN single point with density of states, 2 runs (4 atoms, 640 k-points, 3,724-point k-mesh for the density of states): 23 s each on 4 vCPUs (Intel Xeon).", "Of these, the runs added for the analysis of the shells (methods run: r²SCAN) used 92 vCPU-seconds.", "Of these, the runs added for the analysis of the Fermi level (methods run: r²SCAN) used 92 vCPU-seconds.", "A calculation may also rest on runs that weren't added for it."]}}